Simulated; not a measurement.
{"formula": "Pd7Ga3", "space_group": "C2/m", "property": "surface energy and work function", "of": {"face": "(0 1 0)", "termination": "Pd7Ga3, with Pd7Ga3 at 2.04 Å beneath it as cut"}, "method": {"name": "r²SCAN on a slab", "program": "dft", "known_error": "In our r²SCAN tests, work functions were 0.2 eV too low on average and up to 0.7 (37 faces of 16 crystals), and five elements' mean surface energies within 21% of measurement; compounds' are untested."}, "notes": ["The surface stress is rough: in our test on one face of a metal, it went from 0.8 to 1.9 N/m with the mesh and the thickness.", "The cut breaks 27.8 Pd–Ga (2.54 to 3.12 Å) and 25.0 Pd–Pd (2.82 to 2.97 Å) bonds per nm², for the two new faces together.", "The slab is bare and stoichiometric. A learned potential (PET-OMat) chose its cut and starting positions, from which r²SCAN relaxed it. A reconstruction may have been missed, and no other thickness was tried."], "structure": {"cell": {"a": 13.609, "b": 4.073, "c": 5.474, "beta": 105.06}, "sites": [["Pd", "2a", 0, 0, 0], ["Pd", "4i", 0.206, 0, 0.6382], ["Pd", "4i", 0.3735, 0, 0.1121], ["Pd", "4i", 0.4185, 0, 0.643], ["Ga", "2c", 0, 0, 0.5], ["Ga", "4i", 0.1911, 0, 0.1641]], "relaxed_in": "r²SCAN", "starting_structure": "a calculated one from the Materials Project", "slab": {"atoms": 60, "thickness_A": 12.2, "surface_cell": {"a": 5.47, "b": 13.28, "gamma": 81.6}}}, "values": {"surface_energy_J_per_m2": 1.55, "work_function_eV": 4.6, "tensile_surface_stress_averaged_over_directions_N_per_m": 2.1, "outer_atoms_move_out_from_slab_middle_A": {"Pd": -0.04, "Ga": {"least": -0.12, "greatest": -0.01}}}, "ground_state": {"method": "r²SCAN", "program": "dft", "energy_above_hull_meV_per_atom": 1, "magnetic_order": "none"}, "run_times": {"this_property": ["The learned potential PET-OMat, first guess at the structure, which DFT may not use (10 atoms): 13 s on 4 vCPUs (AMD EPYC).", "The learned potential PET-OMat, screening and relaxations of candidate slabs, 3 runs (at most 112 atoms): from 40 s (1 face) to 2.9 min (16 faces) on 16 vCPUs, summing to 4.7 min.", "r²SCAN relaxation in a fixed cell, 3 runs (cell with vacuum, 4 steps): from 68 s (50 atoms, 21 k-points) to 95 s (50 atoms, 24 k-points) on 16 vCPUs (AMD EPYC), summing to 3.9 min.", "r²SCAN single point, 6 runs: from 41 s (10 atoms, 1,392 k-points) to 1.9 min (50 atoms, 48 k-points, cell with vacuum) on 16 vCPUs (AMD EPYC), summing to 8.2 min.", "Together these used 4.5 vCPU-hours.", "These runs were for 3 cuts of its faces together."]}}